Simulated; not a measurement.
{"formula": "Eu2MgSi2O7", "space_group": "P-42_1m", "property": "magnetic ordering temperature, exchange couplings and magnons", "method": {"name": "r²SCAN+U (U = 5.4 eV on Eu) linear response, with a classical Monte Carlo", "program": "The DFT code and UppASD 6.0.2", "known_error": "It gave 0.5 to 2.9 times the measured one, and came within a quarter for none."}, "notes": ["These values belong to the calculated collinear order, which may well not be the real one, and another order would have others.", "The spins are turned slightly, with all the electrons free to relax, and the energy is mapped on E = −Σ J e·e over pairs of unit vectors, so a positive J favours parallel spins.", "The Curie–Weiss temperature is much rougher than an ordering temperature, and can have the wrong sign where couplings compete.", "A coupling's neighbours are the number of such pairs that an atom of its first site has, on average.", "With the same couplings, quantum spins S would have mean-field and Curie–Weiss temperatures (S + 1)/S times as large as these classical ones.", "The model leaves out the spins' dipolar energy, which matters where they order at a few kelvin.", "With a U the couplings and magnons may still be too strong. Classical spins order too low, which can hide that in the temperature.", "The remaining notes are on the crystal's structure and ground state.", "r²SCAN can make the volume of a compound of divalent Eu 5% too small.", "r²SCAN puts europium's filled 4f states too high, so the real gap may be much wider than r²SCAN's.", "r²SCAN can choose the wrong magnetic order, or give one to a crystal that really has none."], "caution": "The crystal's structure or ground state is in some doubt; see the notes after the results.", "values": {"curie_temperature_K": 1.1, "mean_field_temperature_K": 3.4, "curie_weiss_temperature_K": 3.4, "model_keeps_the_order": true, "magnon_bandwidth_meV": 0.47, "spin_wave_stiffness_meV_Å2": 0.37, "exchange_stiffness_pJ_per_m": 0.01, "mean_spins_with_what_they_induce_μB": {"Eu": 7.0}, "chief_couplings": [{"pair": "Eu–Eu", "distance_Å": 3.72, "neighbours": 1, "J_meV": 0.68}, {"pair": "Eu–Eu", "distance_Å": 4.23, "neighbours": 4, "J_meV": 0.03}, {"pair": "Eu–Eu", "distance_Å": 5.15, "neighbours": 2, "J_meV": -0.01}, {"pair": "Eu–Eu", "distance_Å": 6.35, "neighbours": 2, "J_meV": 0.02}]}, "structure": {"cell": {"a": 7.999, "c": 5.15}, "sites": [["Eu", "4e", 0.1644, 0.6644, 0.4912], ["Mg", "2a", 0, 0, 0], ["Si", "4e", 0.3608, 0.8608, 0.0557], ["O", "2c", 0, 0.5, 0.8395], ["O", "4e", 0.359, 0.859, 0.744], ["O", "8f", 0.0795, 0.1896, 0.801]], "relaxed_in": "r²SCAN", "starting_structure": "a measured one from the Crystallography Open Database"}, "ground_state": {"method": "r²SCAN", "program": "dft", "energy_above_hull_meV_per_atom": 0, "magnetic_order": "ferromagnetic", "kind_of_order_is_decided_in_this_method": false}, "notes_on_the_results": {"notes": ["Europium's couplings are weak, so they can be sensitive to the PAW data, to the U, and to the orbitals on which that acts, which here are orthogonalised pseudo-atomic ones.", "In this calculation it is an insulator.", "All of one atom's couplings add up to: Eu +0.88 meV. The model fades them out between 7 and 14 Å, and each sum is of the faded ones, though the chief couplings are given whole.", "In the model this order is stable against every small turn, so no spiral, canting or other order lies lower.", "The magnons are from linear spin-wave theory without anisotropy. Their stiffness is the geometric mean of three principal values that run from 0.22 to 0.48 meV Å².", "The response is on a k-mesh of 54 points, with a smearing of 0.05 eV.", "The remaining notes are on the crystal's structure and ground state.", "The magnetic order is undecided, since the lowest states are too close to rank with confidence.", "The gap depends on the order: in r²SCAN and on the same k-points, another state, with opposed spins and no net moment, has a gap that is 0.12 eV wider."]}, "run_times": {"this_property": ["r²SCAN+U single point (24 atoms, 48 k-points, spin-polarised, light settings): 31 s on 4 vCPUs (AMD EPYC).", "r²SCAN+U single point with exchange couplings (24 atoms, 54 k-points, spin-polarised): 7.2 min on 8 vCPUs (Intel Xeon).", "UppASD, classical Heisenberg Monte Carlo temperature scan with the model's ground state and spin waves (4 spins and 276 couplings per cell, supercells of some thousands of spins): 81 s on 2 vCPUs (Intel Xeon).", "Together these used 62 vCPU-minutes."]}}